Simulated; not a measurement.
{"formula": "Sc6CoP2", "space_group": "P-62m", "property": "Bader charges", "method": {"name": "r²SCAN, with Bader's analysis of the density", "program": "our DFT code", "known_error": "In our tests on over 100 crystals, our DFT code's and VASP's mean charges of an element differed by 0.01 e in the median, and by about 0.3 e at most, in perchlorates, where our DFT code's match a calculation with all the electrons."}, "notes": ["Sites are numbered by element in the order of the structure's list, and are given only where an element's atoms differ by 0.05 e or more.", "A Bader charge is not an oxidation state: in a salt it's usually smaller, and in an alloy it also counts how the atoms share the space.", "Our own script averages the atoms' charges, and gives any maximum of the density on a bond between two like atoms of a non-metal or metalloid to those atoms.", "Electrons between the atoms, as in an electride, count as an atom's unless the density has a maximum there.", "The remaining notes are on the crystal's structure and ground state.", "r²SCAN puts the magnetic metals Cr, Fe and Co too low in energy beside many of their compounds, so one that has been made can seem unstable, most of all where that element is among its competing phases.", "r²SCAN can give a metal moments that are too large, or that the real one lacks, and can choose the wrong order."], "structure": {"cell": {"a": 7.21, "c": 3.758}, "sites": [["Sc", "3f", 0.4089, 0, 0], ["Sc", "3g", 0.7511, 0, 0.5], ["Co", "1a", 0, 0, 0], ["P", "2d", "1/3", "2/3", 0.5]], "relaxed_in": "r²SCAN", "starting_structure": "a calculated one from the Open Quantum Materials Database"}, "values": {"mean_charges_e": {"Sc": 1.29, "Co": -3.28, "P": -2.23}, "charges_of_unlike_sites_e": {"Sc1": 1.33, "Sc2": 1.25}, "mean_basin_volumes_Å3": {"Sc": 13.0, "Co": 32.3, "P": 29.4}}, "ground_state": {"method": "r²SCAN", "program": "our DFT code", "energy_above_hull_meV_per_atom": 37, "magnetic_order": "ferromagnetic"}, "run_times": {"this_property": ["Our DFT code, r²SCAN single point with Bader charges (9 atoms, 637 k-points, spin-polarised): 2.0 min on 4 vCPUs (AMD EPYC)."]}}